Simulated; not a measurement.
{"formula": "Sr3(PO4)2", "space_group": "Cmce", "property": "refractive index and optical absorption", "method": {"name": "r²SCAN by independent particles, moved to HSE06's gap, without excitons, local fields, phonons or spin–orbit coupling", "program": "dft", "known_error": "In our tests on 54 crystals with direct gaps over 1.2 eV, it missed the refractive index measured below the gap by 3% on average, while Abbe numbers were about a quarter too high, and absorption near the edge was often only half the measured."}, "notes": ["The onsets share the error of HSE06's gap. In our tests on 19 crystals other than halides to which it gave over 6 eV, HSE06 missed the measured gap, mostly an edge of absorption, by 0.65 eV on average, and was usually too narrow.", "The remaining notes are on the crystal's structure and ground state.", "The gap in r²SCAN is typically 20 to 30% too narrow, by our tests."], "values": {"refractive_index_at_long_wavelengths": 1.62, "electronic_permittivity": 2.64, "refractive_index_at_589_nm": 1.64, "refractive_index_at_589_nm_by_polarisation": {"along a": 1.64, "along b": 1.62, "along c": 1.64}, "birefringence_at_long_wavelengths": 0.019, "birefringence_at_589_nm": 0.02, "abbe_number": 73, "onset_of_direct_absorption_at_1_per_μm_eV": 7.23, "onset_above_band_gap_eV": 0.78, "onset_of_direct_absorption_at_10_per_μm_eV": 8.42, "direct_absorption_at_589_nm_per_μm": 0, "efficiency_of_an_ideal_solar_cell_0.5_μm_thick_by_direct_absorption_percent": 0.0}, "structure": {"cell": {"a": 16.487, "b": 11.308, "c": 8.294}, "sites": [["Sr", "8d", 0.1083, 0, 0], ["Sr", "16g", 0.1372, 0.168, 0.4524], ["P", "8e", 0.25, 0.4219, 0.25], ["P", "8f", 0, 0.2083, 0.7017], ["O", "8f", 0, 0.122, 0.5597], ["O", "8f", 0, 0.1396, 0.8644], ["O", "16g", 0.077, 0.2125, 0.1885], ["O", "16g", 0.1748, 0.0036, 0.7082], ["O", "16g", 0.2259, 0.1518, 0.8994]], "relaxed_in": "r²SCAN", "starting_structure": "a calculated one from the Open Quantum Materials Database"}, "ground_state": {"method": "r²SCAN", "program": "dft", "energy_above_hull_meV_per_atom": 55, "magnetic_order": "none"}, "notes_on_the_results": {"notes": ["Every transition is moved up by 1.10 eV, which makes the least direct gap 6.45 eV, as in HSE06. That is also its band gap.", "The transition across r²SCAN's least direct gap, at Γ, is weak: its Kane energy 2|p|²/m is 0.01 eV, as a mean over polarisations (0.00 along a, 0.00 along b and 0.03 along c). The first transition at that point whose mean Kane energy is 1 eV or more lies 1.25 eV higher.", "Direct absorption that is under 1 per μm, but can still matter in a thick piece, begins at the least direct gap of 6.45 eV.", "Some polarisation reaches 1 per μm at 7.09 eV, and at 7.67 eV all of them do, a spread of 0.59 eV. By axis, it is first reached at 7.54 eV along a, 7.09 eV along b and 7.26 eV along c. In between, the strongest absorption falls back to 0.84 per μm, at 7.51 eV.", "Up to 13 eV, the mean ε₂, smoothed by 0.1 eV, has a peak of 3.2 at 10.4 eV.", "The remaining notes are on the crystal's structure and ground state.", "The crystal lies 55 meV per atom above another structure of this formula, a measured one (COD 1529463) in space group R-3m."]}, "run_times": {"this_property": ["HSE06 single point with band energies (52 atoms, 8 k-points, bands at 2 k-points): 80 s on 32 vCPUs (Intel Xeon).", "r²SCAN single point with independent-particle optics (52 atoms, 24 k-points, 12-point k-mesh for the optics, 397 bands, k·p interpolation between the k-points): 46 s on 16 vCPUs (AMD EPYC).", "r²SCAN single point with independent-particle optics (52 atoms, 24 k-points, 1 k-point for the optics, 160 empty bands): 19 s on 16 vCPUs (AMD EPYC).", "Together these used 60 vCPU-minutes."]}}